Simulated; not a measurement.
{"formula": "Zr8C3N2", "space_group": "C2/m", "property": "plasma frequency and Fermi velocity", "method": {"name": "r²SCAN", "program": "The DFT code and BoltzTraP2 26.3.1", "known_error": "In our tests on 28 metals, its plasma frequencies missed the measured ones by 13% in the median and were mostly too high, most of all in the magnets Fe and FeSn, at 1.7 and 2.6 times the measured."}, "notes": ["BoltzTraP2 interpolated the bands from 281 irreducible k-points. The sums over the Fermi surface are at 300 K, without spin–orbit coupling. The plasma frequency is Drude's, unscreened. All electrons are taken to have one mean free path λ, which isn't calculated. Correlations that make electrons heavier are left out."], "values": {"plasma_frequency_eV": 2.73, "rms_fermi_velocity_1e5_m_per_s": 3.57, "resistivity_times_mean_free_path_1e-16_ohm_m2": 24.9, "lowest_plasma_frequency_eV": 1.91, "highest_plasma_frequency_eV": 3.3, "resistivity_times_mean_free_path_along_best_axis_1e-16_ohm_m2": 17.7, "resistivity_times_mean_free_path_along_worst_axis_1e-16_ohm_m2": 43.6}, "structure": {"cell": {"a": 11.428, "b": 6.597, "c": 5.742, "beta": 109.82}, "sites": [["Zr", "4i", 0.1203, 0, 0.7411], ["Zr", "4i", 0.3761, 0, 0.2734], ["Zr", "8j", 0.1249, 0.2419, 0.2638], ["C", "2a", 0, 0, 0], ["C", "4h", 0, 0.2507, 0.5], ["N", "4i", 0.2501, 0, 0.5012]], "relaxed_in": "r²SCAN", "starting_structure": "a calculated one from the Alexandria database"}, "ground_state": {"method": "r²SCAN", "program": "dft", "energy_above_hull_meV_per_atom": 27, "magnetic_order": "none"}, "notes_on_the_results": {"notes": ["The plasma frequency is 3.30 eV at 4° from a, 2.81 along b and 1.91 at 4° from the normal to the ab plane, with a root mean square of 2.73.", "The resistivity times λ is 17.7 × 10⁻¹⁶ Ω m² at 4° from a, 24.5 along b and 43.6 at 4° from the normal to the ab plane, with a harmonic mean of 24.9."]}, "run_times": {"this_property": ["r²SCAN single point with band energies, 3 runs (13 atoms, 216 k-points): from 10 s (bands at 112 k-points) to 15 s (bands at 320 k-points) on 16 vCPUs (AMD EPYC), summing to 39 s.", "BoltzTraP2, band interpolation and Boltzmann transport, 2 runs (13 atoms, 6 bands): 3 s (112 irreducible k-points) and 3 s (281 irreducible k-points) on 4 vCPUs (AMD EPYC).", "Together these used 11 vCPU-minutes."]}}